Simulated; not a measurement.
{"formula": "Ba(NH3)(BH4)2", "space_group": "Pnma", "property": "large polarons", "method": {"name": "r²SCAN, by Fröhlich's model and Feynman's solution of it, from the band masses, the Born charges and the vibrations at Γ", "program": "dft", "known_error": "In our tests on six simple semiconductors and halides, the electrons' coupling lay within 20% of the value that follows from measurements in five (listed by Devreese, arXiv:cond-mat/0004497) and was half of it in CuCl (whose measured phonon we took from memory), and holes, edges of d or f bands and compounds of Pb, Bi or Po weren't tested."}, "notes": ["Masses are in electron masses, at the polar phonons' energy from each band edge, and α is the Fröhlich coupling. The model leaves out short-range forces, which can trap a carrier whatever its α.", "Here k is in the reciprocal vectors of the cell that is given.", "The remaining notes are on the crystal's structure and ground state.", "The gap in r²SCAN is typically 20 to 30% too narrow, by our tests."], "caution": "Some of these results are doubtful; see the notes after them.", "structure": {"cell": {"a": 12.733, "b": 5.007, "c": 9.178}, "sites": [["Ba", "4c", 0.1598, 0.25, 0.073], ["B", "4c", 0.228, 0.25, 0.3921], ["B", "4c", 0.4737, 0.25, 0.6603], ["N", "4c", 0.3813, 0.25, 0.0568], ["H", "4c", 0.1334, 0.25, 0.3718], ["H", "4c", 0.244, 0.25, 0.5233], ["H", "4c", 0.3921, 0.25, 0.7296], ["H", "4c", 0.4032, 0.25, 0.9504], ["H", "4c", 0.4503, 0.25, 0.5306], ["H", "8d", 0.0248, 0.0498, 0.8136], ["H", "8d", 0.0852, 0.5877, 0.6039], ["H", "8d", 0.2328, 0.5518, 0.835]], "relaxed_in": "r²SCAN", "starting_structure": "a measured one from the Crystallography Open Database"}, "values": {"electron_frohlich_coupling": null, "electron_polaron_binding_meV": null, "electron_polaron_mass_m_e": null, "hole_frohlich_coupling": 13.9, "hole_polaron_binding_meV": null, "hole_polaron_mass_m_e": null, "mean_longitudinal_polar_phonon_meV": 37}, "ground_state": {"method": "r²SCAN", "program": "dft", "energy_above_hull_meV_per_atom": 0, "magnetic_order": "none"}, "notes_on_the_results": {"notes": ["ε∞ is 2.63 and ε₀ is 6.01, and 1/ε∞ − 1/ε₀, as a mean over directions, is 0.214. The longitudinal polar modes that screen most lie between 23 and 61 meV.", "Electrons, at a point near k = (0.22, 0, 0): the conductivity mass is 0.34, and α uses ⟨√m⟩² = 2.3. Summed over the polar modes, α is 6.60, and with a mean phonon of 37 meV the length √(ħ/2mω) is 6.6 Å. The polaron is bound by 277 meV, and its mass is 0.82. With the band's anisotropy, the coupling is taken to add to the polaron's mass as α = 3.80 would in a round band. By direction and band, the masses run from about 1.7 to 12 or more, so one mass stands for them only roughly. The polaron's binding and mass are unsure, since so strongly coupled a carrier may well trap itself and hop, which a large polaron's model doesn't describe. None of these numbers for the electrons counts as a value, since in some directions their band turns back short of the energy at which its mass is fitted, which can make the conductivity mass several times too light, and since in r²SCAN another valley at a point near k = (0, 0.26, 0), or a flat stretch of the band, lies within 0.05 eV of their edge, and the model leaves that out.", "Holes, at a point near k = (0.3, 0.26, 0): the conductivity mass is 8.2, and α uses ⟨√m⟩² = 10. Summed over the polar modes, α is 13.88, and with a mean phonon of 37 meV the length √(ħ/2mω) is 3.2 Å. The polaron is bound by 854 meV, and its mass is 15000. With the band's anisotropy, the coupling is taken to add to the polaron's mass as α = 18.12 would in a round band. By direction and band, the masses run from about 4.3 to 49 or more, so one mass stands for them only roughly. The polaron's binding and mass count as no value, since so strongly coupled a carrier may well trap itself and hop, which a large polaron's model doesn't describe.", "The remaining notes are on the crystal's structure and ground state.", "Its volume ends 5% smaller than in the measured structure from which it began, which is beyond the usual error.", "The crystal's relaxation began in space group P2_12_12_1 with 60 atoms in the primitive cell, and ended within 0.03 Å of the higher symmetry of space group Pnma."]}, "run_times": {"this_property": ["r²SCAN DFPT Γ-point phonons, permittivity and Born charges with their ground state (60 atoms, 16 k-points, further k-points of its own for the field's response): 2.9 min on 16 vCPUs (Intel Xeon).", "r²SCAN single point with band energies, 4 runs (60 atoms, 16 k-points): from 11 s (bands at 6 k-points) to 69 s (bands at 197 k-points) on 16 vCPUs (Intel Xeon), summing to 2.4 min.", "r²SCAN single point with band energies, 2 runs (60 atoms, 16 k-points, bands at 1 k-point): 36 to 38 s each on 4 vCPUs (Intel Xeon).", "Together these used 90 vCPU-minutes."]}}